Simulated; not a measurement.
{"formula": "ZnBeSe2", "space_group": "I-42d", "property": "Seebeck coefficient against doping and temperature", "of": {"carriers": "holes"}, "method": {"name": "Boltzmann equation at a constant relaxation time, on HSE06's bands with spin–orbit coupling, as our own script fitted them to its levels and r²SCAN's", "program": "The DFT code and BoltzTraP2 26.3.1"}, "notes": ["BoltzTraP2 interpolated the bands from 188 k-points that symmetry leaves distinct, and misses further points near the edges by about 2 meV.", "Each mass is that of one parabolic band with as many holes and the same conductivity or Seebeck coefficient.", "The values without an axis are for grains of all orientations side by side.", "While one sign of carrier conducts, the coefficient depends on how the relaxation time changes with energy, and not on its length. The second set of values has scattering in proportion to the density of states, which in doped crystals missed measurements by more, nearly always falling short, and sometimes had the wrong sign.", "Doping only moves the Fermi level in the static crystal's bands, which is crude at 10²¹ per cm³. Phonon drag and polarons are left out, and whether the crystal can be so doped or so heated isn't calculated.", "The remaining notes are on the crystal's structure and ground state.", "The gap in r²SCAN is typically 20 to 30% too narrow, by our tests."], "caution": "Some of these results are doubtful; see the notes after them.", "values": {"net_doping_per_cm3": [1e+18, 1e+19, 1e+20, 1e+21], "seebeck_coefficient_microvolt_per_K": {"300 K": [493, 298, 129, 43], "600 K": [597, 400, 213, 84], "900 K": [663, 465, 274, 122]}, "seebeck_coefficient_with_scattering_by_density_of_states_microvolt_per_K": {"300 K": [426, 236, 81, 16], "600 K": [527, 330, 149, 36], "900 K": [586, 389, 199, 59]}, "seebeck_coefficient_by_axis_microvolt_per_K": {"a": {"300 K": [493, 298, 128, 43], "600 K": [597, 400, 213, 84], "900 K": [663, 465, 274, 122]}, "c": {"300 K": [493, 299, 129, 43], "600 K": [597, 400, 214, 85], "900 K": [664, 466, 274, 123]}}, "conductivity_over_relaxation_time_1e18_per_ohm_m_s": {"300 K": [0.045, 0.45, 4.3, 35], "600 K": [0.041, 0.41, 4.0, 34], "900 K": [0.038, 0.38, 3.8, 34]}, "conductivity_over_relaxation_time_by_axis_1e18_per_ohm_m_s": {"a": {"300 K": [0.045, 0.45, 4.3, 35], "600 K": [0.041, 0.41, 4.0, 34], "900 K": [0.038, 0.38, 3.8, 33]}, "c": {"300 K": [0.045, 0.45, 4.3, 35], "600 K": [0.041, 0.41, 4.0, 34], "900 K": [0.039, 0.38, 3.8, 34]}}, "fermi_level_below_the_valence_band_top_eV": {"300 K": [-0.08, -0.02, 0.07, 0.29], "600 K": [-0.22, -0.1, 0.04, 0.28], "900 K": [-0.39, -0.21, -0.02, 0.26]}, "conductivity_mass_in_electron_masses": {"300 K": [0.63, 0.63, 0.66, 0.81], "600 K": [0.68, 0.68, 0.7, 0.82], "900 K": [0.73, 0.73, 0.75, 0.84]}, "seebeck_mass_in_electron_masses": {"300 K": [1.0, 1.0, 1.1, 1.4], "600 K": [1.1, 1.1, 1.2, 1.5], "900 K": [1.2, 1.2, 1.3, 1.5]}, "highest_power_factor_over_relaxation_time_1e10_W_per_m_K2_s": {"300 K": 7.1, "600 K": 24, "900 K": 50}, "doping_at_that_power_factor_per_cm3": {"300 K": 1e+20, "600 K": 1e+21, "900 K": 1e+21}, "seebeck_coefficient_at_that_power_factor_microvolt_per_K": {"300 K": 116, "600 K": 84, "900 K": 122}, "with_a_coefficient_of_at_least_100_microvolt_per_K": {"highest_power_factor_over_relaxation_time_1e10_W_per_m_K2_s": {"600 K": 24}, "doping_at_that_power_factor_per_cm3": {"600 K": 7e+20}, "seebeck_coefficient_at_that_power_factor_microvolt_per_K": {"600 K": 101}}, "gap_of_these_bands_eV": 3.47}, "structure": {"cell": {"a": 5.434, "c": 10.711}, "sites": [["Zn", "4a", 0, 0, 0], ["Be", "4b", 0, 0, 0.5], ["Se", "8d", 0.2815, 0.25, 0.125]], "relaxed_in": "r²SCAN", "starting_structure": "a calculated one, made by putting other elements into a structure from the Materials Project or the Crystallography Open Database and relaxing it with the learned potential PET-OMat"}, "ground_state": {"method": "r²SCAN", "program": "dft", "energy_above_hull_meV_per_atom": 10, "magnetic_order": "none"}, "notes_on_the_results": {"notes": ["The bands are r²SCAN's, corrected by a fit to HSE06's own levels at 61 k-points. Near the edges the fit misses a point that is left out of it by about 11 meV, on average.", "The bands have a gap of 3.47 eV, against a gap of 3.03 eV in r²SCAN with spin–orbit coupling.", "Within 0.3 eV of their top, the valence bands have maxima at Γ (one valley, shared by 2 bands).", "The highest power factor is sought among the dopings of 10¹⁷ to 10²¹ per cm³ that give the coefficient the carriers' own sign, and leave the Fermi level within 0.5 eV of the gap. At 600 and 900 K it is still rising at one of those limits. At 600 K its coefficient is under 100 μV/K in size, so the carriers' own conduction of heat would leave a poor thermoelectric."], "on_the_method": {"known_error": "In our only tests with gaps over 1 eV in r²SCAN, on three oxides and TiCoSb, whose gaps reach 2.2 eV, it fell short of all 14 measured coefficients, typically by a third."}}, "run_times": {"this_property": ["r²SCAN+SOC single point with band energies, 3 runs (8 atoms, 75 k-points): from 13 s (bands at 30 k-points) to 38 s (bands at 100 k-points) on 16 vCPUs, summing to 73 s.", "r²SCAN+SOC single point with band energies, 3 runs (8 atoms, 75 k-points): from 15 s (bands at 6 k-points) to 16 s (bands at 7 k-points) on 4 vCPUs (AMD EPYC), summing to 46 s.", "Gaussian-process model of a hybrid's correction to the bands, 4 runs: 1 to 2 s each on 4 vCPUs (AMD EPYC), summing to 7 s.", "HSE06+SOC single point with band energies, 3 runs (8 atoms, 3×3×3 k-mesh, light settings): from 2.1 min to 3.9 min (both of those: bands at 17 k-points) on 16 vCPUs, summing to 9.1 min.", "BoltzTraP2, band interpolation and Boltzmann transport (8 atoms, 18 bands, 188 irreducible k-points): 13 s on 4 vCPUs (AMD EPYC).", "BoltzTraP2, band interpolation and search for valleys (8 atoms, 18 bands, 188 irreducible k-points): 16 s on 4 vCPUs (AMD EPYC).", "Together these used 2.8 vCPU-hours."]}}